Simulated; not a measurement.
{"formula": "K3GdF6", "space_group": "P2_1/c", "property": "relaxed structure and ground state", "method": {"name": "r²SCAN+D3", "program": "dft", "in_general": "The crystal is relaxed with density functional theory in a plane-wave PAW code, using r²SCAN+D3, with spin. That is r²SCAN, a meta-GGA functional, with the D3(BJ) correction for dispersion forces. DFT starts from a learned potential's guess (PET-MAD or PET-OMat) where that lies near the starting structure, and from the starting structure too where the guess goes far. A few collinear magnetic orders are tried wherever a moment survives, and the relaxation keeps the starting symmetry unless such an order lowers it. All this is at 0 K, for perfectly ordered crystals, without zero-point energy, spin–orbit coupling or a Hubbard U. D3 adds an attraction between pairs of atoms, whose strength goes by their elements and their numbers of neighbours. It is used with Becke–Johnson damping and without its three-body term. D4 has one, but its pair terms differ too, since they depend on charges and have other fitted numbers. In the binding between layers, chains or molecules, that difference outweighed the triples in about half of 38 crystals that we compared. For some elements the pairs' strength can change abruptly with the number of neighbours, which put steps of up to 75 meV per atom in the energies of their measured crystals as we scaled the cells. Such steps turned up with Cr, Mn, Fe, Co, Ni, Ge, Mo, Tc, Ru, Pd, In, Sn, W, Re, Tl and Pb, though seldom with some of them."}, "caution": "Some of these results are doubtful; see the notes after them.", "values": {"volume_Å3_per_atom": 18.53, "density_g_per_cm3": 3.48, "formation_energy_eV_per_atom": -3.557, "band_gap_eV": 6.32, "least_direct_gap_eV": 6.5, "magnetic_order": "ferromagnetic", "net_spin_moment_μB_per_formula_unit": 7.0, "largest_atomic_spin_moment_μB": 6.83}, "structure": {"cell": {"a": 6.299, "b": 6.589, "c": 10.754, "beta": 123.88}, "sites": [["K", "2a", 0, 0, 0], ["K", "4e", 0.2198, 0.0582, 0.742], ["Gd", "2d", 0.5, 0, 0.5], ["F", "4e", 0.163, 0.1796, 0.4468], ["F", "4e", 0.2465, 0.7289, 0.4199], ["F", "4e", 0.3995, 0.0677, 0.2712]], "relaxed_in": "r²SCAN+D3", "starting_structure": "a calculated one from the Materials Project", "before_relaxation": {"space_group": "P2_1/c", "cell": {"a": 6.321, "b": 6.611, "c": 10.834, "beta": 124}, "sites": [["K", "2a", 0, 0, 0], ["K", "4e", 0.2217, 0.0571, 0.7424], ["Gd", "2d", 0.5, 0, 0.5], ["F", "4e", 0.1635, 0.1791, 0.448], ["F", "4e", 0.2471, 0.7288, 0.4207], ["F", "4e", 0.3966, 0.0674, 0.2717]]}}, "notes_on_the_results": {"notes": ["Relaxed K₃GdF₆: space group P2_1/c, 20 atoms in the primitive cell, 18.53 Å³ per atom, 3.48 g/cm³", "Neighbours: K1 has 6 F (2 at 2.55, 2 at 2.62 and 2 at 2.63 Å) [KF₆ octahedron, angles 81 to 99°]. K2 has 8 F (7 at 2.62 to 3.09 and 1 at 3.49 Å) [1 more F at 3.91 Å]. Gd has 6 F (2 at 2.21 and 4 at 2.22 Å) [GdF₆ octahedron]. F1 has 1 Gd at 2.21 Å and 4 K (2 at 2.55 to 2.63 and 2 at 2.97 to 3.09 Å). F2 has 1 Gd at 2.22 Å and 4 K (2 at 2.63, 1 at 2.82 and 1 at 3.49 Å). F3 has 1 Gd at 2.22 Å and 3 K (2 at 2.62 and 1 at 2.66 Å). The shortest K–K distance is 3.63 Å and K–Gd 3.72 Å.", "Formation energy: −3.557 eV per atom, from bcc K (space group Im-3m), ferromagnetic hcp Gd (space group P6_3/mmc) and F₂ molecules.", "Magnetism: undecided, since the lowest states are too close to rank with confidence. One has opposed spins and no net moment, and the results here are for another, which is ferromagnetic, with a net moment of 7.00 μB per formula unit (μ₀M = 0.440 T). The moments within atomic spheres, whose radii are about 0.4 of each atom's shortest bond and so grow with it, are Gd 6.83 μB.", "This is the lowest state found from eight collinear starts. With the full k-points, and relaxed only where that promised a gain, the best other state, in which the share of Gd–Gd pairs that are opposed is 1/3 at 6.30 Å, half at 6.46 Å and all at 6.59 Å, lies within 0.1 meV per Gd of it.", "Band gap (r²SCAN+D3): 6.32 eV, from the top of the valence bands at Γ in the majority spin to the bottom of the conduction bands at the zone-boundary point k = (0.5, 0, 0) in the other. The least direct gap within one spin is 6.50 eV, at Γ. Here k is in the reciprocal axes of the conventional cell."]}, "run_times": {"this_calculation": ["r²SCAN+D3 single point, 5 runs (20 atoms, 24 k-points, spin-polarised): from 31 s (light settings) to 61 s on 4 vCPUs (Intel Xeon), summing to 3.1 min.", "r²SCAN+D3 single point, 10 runs (spin-polarised): from 8 s (40 atoms, 12 k-points, light settings) to 29 s (40 atoms, 48 k-points) on 16 vCPUs, summing to 2.5 min.", "r²SCAN+D3 relaxation (20 atoms, 24 k-points, spin-polarised, 6 steps): 21 s on 16 vCPUs (AMD EPYC).", "r²SCAN+D3 single point with band energies, 2 runs (20 atoms, 96 k-points, spin-polarised): 20 s (bands at 34 k-points) and 21 s (bands at 86 k-points) on 16 vCPUs (AMD EPYC).", "s-dftd3, D3 dispersion energies at several volumes (20 atoms): 1 s on 4 vCPUs (AMD EPYC).", "Together these used 70 vCPU-minutes."]}}